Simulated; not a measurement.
{"formula": "Ba6Lu2W3O18", "space_group": "R-3m", "property": "elastic stiffness", "method": {"name": "r²SCAN, from the stresses under strains of about 1% with the atoms relaxed, at 0 K", "program": "dft", "known_error": "In our tests of r²SCAN on semiconductors and insulators without moments, the bulk modulus was typically 6% from the measured one (167 crystals), and the shear modulus 4%, mostly too high (57)."}, "notes": ["The constants are the independent ones, in Voigt's notation, with x along a and y in the plane of a and b.", "The first three moduli are a polycrystal's, as Hill's means of Reuss's and Voigt's bounds, and they give the sound speeds and the Debye temperature. The hydrostatic bulk modulus is a single crystal's, in the limit of zero pressure. The minimum conductivity is Cahill's estimate of what vibrations alone would carry in the same solid fully disordered, at high temperature, and isn't the crystal's.", "An elastically stable crystal can still have unstable vibrations.", "The values leave out spin–orbit coupling.", "The remaining notes are on the crystal's structure and ground state.", "In a wide-gap oxide of Ti, V, Nb, Ta, Mo or W, the gap in r²SCAN is typically 0 to 15% below the measured edge of absorption, by our tests.", "With spin–orbit coupling a gap in r²SCAN is usually too narrow, so it needn't be nearer the real one than the gap without."], "values": {"bulk_modulus_GPa": 123, "shear_modulus_GPa": 63.9, "young_modulus_GPa": 163, "poisson_ratio": 0.28, "elastically_stable": true, "elastic_constants_GPa": {"C11": 235, "C12": 79.9, "C13": 71.6, "C33": 196, "C44": 50.9, "C14": -5.4}, "density_g_per_cm3": 7.91, "hydrostatic_bulk_modulus_GPa": 122, "bulk_modulus_bounds_GPa": [122, 123], "shear_modulus_bounds_GPa": [62.5, 65.3], "universal_anisotropy_index": 0.23, "bulk_over_shear_modulus": 1.92, "young_moduli_along_x_y_z_GPa": [194, 194, 163], "linear_compressibilities_along_x_y_z_per_TPa": [2.42, 2.42, 3.33], "longitudinal_sound_speed_km_per_s": 5.13, "transverse_sound_speed_km_per_s": 2.84, "mean_sound_speed_km_per_s": 3.16, "debye_temperature_K": 386, "minimum_lattice_thermal_conductivity_W_per_m_K": 1.0}, "structure": {"cell": {"a": 5.856, "c": 42.671}, "sites": [["Ba", "6c", 0, 0, 0.0876], ["Ba", "6c", 0, 0, 0.1875], ["Ba", "6c", 0, 0, 0.3636], ["Lu", "6c", 0, 0, 0.2753], ["W", "3a", 0, 0, 0], ["W", "6c", 0, 0, 0.4486], ["O", "18h", 0.155, 0.845, 0.418], ["O", "18h", 0.1559, 0.8441, 0.9742], ["O", "18h", 0.1582, 0.8418, 0.5304]], "relaxed_in": "r²SCAN", "starting_structure": "a calculated one from the Materials Project"}, "ground_state": {"method": "r²SCAN", "program": "dft", "energy_above_hull_meV_per_atom": 0, "magnetic_order": "none"}, "run_times": {"this_property": ["r²SCAN relaxation in a fixed cell for the elastic constants, 5 runs (29 atoms, 50 k-points): from 9 s (1 step) to 43 s (7 steps) on 16 vCPUs (AMD EPYC), summing to 2.7 min."]}}